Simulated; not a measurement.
{"formula": "AgAlO2", "space_group": "R-3m", "property": "point defect", "of": {"defect": "Al vacancy"}, "method": {"name": "r²SCAN supercell at one k-point, searched from several starting structures in PBEsol, corrected for its size, and set against HSE06's band edges", "program": "VASP 6.6.1, with our DFT code for the band edges and the permittivity, and pydefect 0.10.1 for the correction", "known_error": "This sort of defect wasn't checked systematically, but donors' levels deeper than 0.1 eV were 0.4 eV from measured ones on average, and anion vacancies' 0.6 eV, and localised holes were up to 0.8 eV too deep; formation energies were 0.5 eV off for Schottky and Frenkel pairs, nearly all in halides, and a like calculation of neutral oxygen vacancies was 0.8 eV off."}, "notes": ["Charges from +1 to −3 were calculated, in a supercell of 72 atoms whose images lie 9.5 Å apart. There, at one mean-value k-point, away from Γ, VASP relaxed 24 defect structures with PBEsol, and then, with r²SCAN, the best at each charge that the defect held. A relaxation stops, often at its first step in the second functional, once it is predicted to gain under 4 meV more in the first or 8 meV in the second, and that gain is counted. One that runs out of steps may have up to 50 meV left. The size correction (after Kumagai and Oba) uses a static permittivity of 8.1 to 11.0 by axis.", "At a charge of −1 or above, the vacancy's holes can bond the anions around it in many ways. So further starting structures brought those anions together, or moved one towards the empty site. The most promising new structures, if any, were also relaxed in r²SCAN, and count where it finds them clearly lower. A still lower one isn't ruled out.", "The remaining notes are on the crystal's structure and ground state.", "r²SCAN puts Cu's and Ag's filled d levels too high, so such a compound's gap is typically 0.8 to 1.5 eV too narrow, and can close."], "caution": "Some of these results are doubtful; see the notes after them.", "structure": {"cell": {"a": 2.88, "c": 18.39}, "sites": [["Ag", "3a", 0, 0, 0], ["Al", "3b", 0, 0, 0.5], ["O", "6c", 0, 0, 0.1148]], "relaxed_in": "r²SCAN", "starting_structure": "a calculated one from the Materials Cloud three-dimensional crystals database, as copied in the data set Massive Atomic Diversity"}, "values": {"host_band_gap_eV": 2.8, "stable_charges": [-1, -2, -3], "further_charges_may_be_stable": true, "transition_levels": [{"charges": "-1/-2", "above_valence_band_eV": null, "below_conduction_band_eV": null}, {"charges": "-2/-3", "above_valence_band_eV": 1.38, "below_conduction_band_eV": 1.42}], "formation_energy_with_fermi_level_at_valence_band_top_eV": {"+1": 6.47, "-1": null, "-2": 7.15, "-3": 8.53}, "formation_energy_with_fermi_level_in_mid_gap_eV": 4.33, "growth_for_these_energies": {"chemical_potentials_from_elements_at_0_K_eV": {"Al": -6.9}, "in_equilibrium_with": ["elemental Ag", "solid Al₂O₃ from the Materials Project"]}, "unpaired_electrons": {"-2": 1, "-3": 0}}, "ground_state": {"method": "r²SCAN", "program": "our DFT code", "energy_above_hull_meV_per_atom": 0, "magnetic_order": "none"}, "notes_on_the_results": {"notes": ["Aligned by the mean electrostatic potential, HSE06's valence-band top lies 0.72 eV below r²SCAN's, and its conduction-band bottom 0.23 eV above r²SCAN's, whose gap is 1.86 eV with the supercell's settings. Unless it is said below, a deep level stays put while those edges move, so its depth changes by that edge's shift.", "The level (−1/−2) isn't given: a further hole may well be held like the one before it, but this method can't show how deeply. At the level (−2/−3) the hole is localised on a single O (one with 1 Ag and 2 Al neighbours), though it is at the point of spreading. Its energy is taken from the orbital that it empties, in the distorted cell with that orbital filled, since r²SCAN would spread it out, and moves with the valence-band top from r²SCAN to HSE06. In our tests holes that spread this far over their neighbours came out 0.2 to 0.3 eV too deep in a cell of the usual size.", "At a charge of −3, its 6 nearest O (at first 1.92 Å away) move about 0.25 Å outwards. At a charge of +1, one O atom nearby moves 1.8 Å, into the empty site, and then has 2 O at 1.50 Å. At a charge of −2 the defect has the localised hole. 45% of its orbital is on one O, with 8% on one Ag and 14% in all on two more O nearby. The first O's 2 bonds to Al, of 1.83 Å, lengthen by 0.07 Å, and its bond to Ag, of 2.03 Å, lengthens by 0.02 Å.", "By these energies the crystal can't form from O₂ at 1000 K and 1 bar (−1.10 eV for O), so the growth that needs the least of that gas is taken, whether or not it is the best.", "The following capture's numbers are only for information, and aren't settled, since the carrier is loosely trapped, and in GaN such a one's emission came out 0.8 eV too low. At a charge of −2 the defect can capture an electron from the conduction-band bottom, which frees 1.42 eV. The atoms then move, by 0.9 amu^½ Å in mass-weighted distance, and give 0.41 eV to phonons, so the emission peaks at 1.01 eV. Of that relaxation, 0.19 eV is the correction for the cell's size, mostly for the ions' polarisation beyond it. The motion and its forces are only those within the cell. By the forces that set off that motion, the phonons' mean energy is 66 meV, and so the Huang–Rhys factor is 6.2. That makes the band 0.39 eV wide at half its height in the cold, and 0.42 eV at 300 K. The two states' parabolas cross 0.63 eV up, which is the classical barrier to capture without light. Any error in HSE06's gap passes into these energies.", "These further numbers aren't settled. States at a charge of 0 and −1 aren't counted, since this method can't put a further, loosely held hole on the same footing as the trapped first one. If they are counted, then by r²SCAN's own states, at +1, 0, −1, −2 and −3, without the trapped one, the metastable (0/−1) lies 0.09 eV above the valence-band top, (+1/−1) lies 0.28 eV above the valence-band top and (−1/−2) lies 0.56 eV above the valence-band top. A carrier in a wide orbital is counted from its band edge there, and moves with it from r²SCAN to HSE06. The energy of so spread a hole depends on the cell. At its one k-point, the perfect crystal's highest filled level lies 0.09 eV below the valence-band top.", "Whether the perfect crystal traps a hole as deeply isn't known. Whether a charge more positive than −1 is stable isn't known, since that turns on an energy that this method can't give.", "These numbers aren't settled, and are only for information. With the Fermi level at the valence-band top, the formation energy came out at 6.90 eV or less at a charge of −1. A bound isn't a run's energy, but that of the next charge with a weakly bound carrier added.", "The size correction reaches 2.6 eV, so the energy at a charge of −3 is less sure. Only the nearest neighbours are listed, so longer bonds may be left out. HSE06 often makes so wide a gap too narrow, by a few tenths of an eV or, in the widest, by over 2 eV, so levels may lie further from one edge or both than is given, and one just inside the true gap may be missed. The edges' error also passes into the formation energies of charged states, and of those with a shallow or localised carrier."]}, "run_times": {"this_property": ["Our DFT code, r²SCAN single point (4 atoms, 256 k-points): 3 s on 4 vCPUs (AMD EPYC).", "Our DFT code, HSE06 single point with band energies (4 atoms, 256 k-points, bands at 2 k-points): 15 s on 16 vCPUs (AMD EPYC).", "Our DFT code, r²SCAN single point with band energies (4 atoms, 400 k-points, bands at 4 k-points): 5 s on 4 vCPUs (AMD EPYC).", "Our DFT code, r²SCAN DFPT Γ-point phonons, permittivity and Born charges with their ground state (4 atoms, 256 k-points, further k-points of its own for the field's response): 12 s on 4 vCPUs (AMD EPYC).", "pydefect, finite-size charge corrections, 34 runs: 2 to 4 s each on 4 vCPUs, summing to 93 s.", "Its runs, timed or not, include those on the perfect crystal, and any on an element, but not those behind its hull of competing phases."]}}